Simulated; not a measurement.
{"formula": "LaPt2CuAl", "space_group": "I-4m2", "property": "Bader charges", "method": {"name": "r²SCAN, with Bader's analysis of the density", "program": "our DFT code", "known_error": "In our tests on over 100 crystals, our DFT code's and VASP's mean charges of an element differed by 0.01 e in the median, and by about 0.3 e at most, in perchlorates, where our DFT code's match a calculation with all the electrons."}, "notes": ["A Bader charge is not an oxidation state: in a salt it's usually smaller, and in an alloy it also counts how the atoms share the space.", "Our own script averages the atoms' charges, and gives any maximum of the density on a bond between two like atoms of a non-metal or metalloid to those atoms.", "Electrons between the atoms, as in an electride, count as an atom's unless the density has a maximum there.", "The values leave out spin–orbit coupling."], "values": {"mean_charges_e": {"La": 1.67, "Pt": -1.81, "Cu": 0.07, "Al": 1.87}, "mean_basin_volumes_Å3": {"La": 20.5, "Pt": 26.9, "Cu": 13.7, "Al": 7.4}}, "structure": {"cell": {"a": 4.046, "c": 11.649}, "sites": [["La", "2a", 0, 0, 0], ["Pt", "4e", 0, 0, 0.3824], ["Cu", "2c", 0, 0.5, 0.25], ["Al", "2d", 0, 0.5, 0.75]], "relaxed_in": "r²SCAN", "starting_structure": "a calculated one from the Alexandria database"}, "ground_state": {"method": "r²SCAN", "program": "our DFT code", "energy_above_hull_meV_per_atom": 59, "magnetic_order": "none"}, "run_times": {"this_property": ["Our DFT code, r²SCAN single point with Bader charges (5 atoms, 864 k-points): 18 s on 4 vCPUs (AMD EPYC)."]}}